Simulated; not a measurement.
{"film": "Ir", "face": "Ir(100)", "precursor": "Ir(cod)Cp", "co_reactants": ["H2O"], "abbreviations": {"cod": "1,5-cyclooctadiene, C8H12", "CpH": "cyclopentadiene, C5H6", "Cp": "cyclopentadienyl, C5H5"}, "about": "A calculated cycle of thermal atomic layer deposition (ALD), in growth on one face of the film itself, so it says nothing of nucleation on another material. Its values are calculated, and use a measurement only where they say so. The precursor and the process may never have been tried, and volatility wasn't calculated. * marks an adsorbed species, (g) a gas and (s) a solid. Formulas show which atoms are joined, and no multiple bonds.", "caveat": "In rev-vdW-DF2's tests of this slab with Cl, CO and an adatom, a finer k-mesh than the energies' moved an energy of adsorption by up to 0.009 eV (0.5%), a wider cell (where the site was the same) by 0.02 eV (0.9%), and more held layers by 0.06 eV (3.3%), where the percentages are of those energies' mean size. This face is as it was cut. A real clean Ir(100) takes on a denser, nearly hexagonal top layer, which many adsorbates undo, and which wasn't calculated.", "series": ["Thermal ALD on Ir(100) with H2O, in which the metal's precursor changes", "Thermal ALD on Ir(100) from Ir(cod)Cp, in which the co-reactant changes", "Thermal ALD from Ir(cod)Cp and H2O, in which the film or its face changes"], "conditions": "Ir(cod)Cp at 10 Pa for 2 s, then H2O at 100 Pa for 10 s, each followed by 5 s in vacuum.", "method": {"slab": "The slab was cut from the crystal at rev-vdW-DF2's lattice (a = 3.859 Å), and is 7.7 Å thick, with its lowest 60% of atoms held. In rev-vdW-DF2 its surface energy is 22% above that of the lowest face that was tried, (111).", "dft": "Plane-wave PAW DFT in our DFT code. Each adsorbed fragment and each step was calculated alone on a slab about 11 to 14 Å wide. Learned potentials proposed poses and paths, and rev-vdW-DF2 gave the structures and the adsorbates' harmonic vibrations. r²SCAN+rVV10, optB88-vdW and RPBE are single points on those. optB88-vdW is close kin to rev-vdW-DF2, so their agreement shows little. RPBE has no dispersion, and can leave a molecule unbound on those structures, which acts as a false barrier to its landing, so its kinetics means little for bulky precursors.", "network": "The steps were listed by rule: the loss of each ligand, the scissions of small fragments, chosen transfers of H and of ligands, and the ways to volatile products. A step outside that list may be faster. A metal complex or silane that any of our cycles doses is taken only in the pose in which it lands, even where a step makes it on the face. Some have a form that is lower by 0.2 to about 2 eV, so such a step can be far too slow. A larger ligand breaks down only by the one or two routes that a rough search with the learned potential PET-MAD found easiest, and takes H in one order. That choice matters: for one Ru precursor, adding other cycles' carbon fragments cut the growth 7 to 600 times, and the precursor's own deposition thousands of times.", "rates": "Harmonic transition-state theory, on the adsorbates' own modes less a saddle's lowest, with those under 50 cm⁻¹ raised to that, and ideal gases with their full entropy. There's no tunnelling, and equivalent paths count once. Diffusion and a molecule's landing in its adsorbed state are assumed to have no barrier. An atom joins or leaves a solid, with no barrier, as a bare adatom. On a flat face a lone one usually lies well above the solid, so the last ligand may leave more easily at a real step or island. A metal atom can also do so with one of the face's O, as at a kink, and in a further run with one halogen. Either can give etching, which may or may not be real. Where DFT's layers of a compound film's own elements, or of Al or Zn, gather into islands, atoms also pass straight between those and the solids, which can speed etching as well as growth, though a step's values are a lone adatom's. Other atoms first have to leave theirs.", "simulation": "Our own mean-field rate equations, with 15 sites a nm² and nothing fitted to measurements, ran from the clean face for up to 100 cycles. Residues can go on building up for thousands, so even a growth that isn't marked as still changing may later fall, or stop. By-products never return, one with a metal, Si or B but no C or H leaves no faster than its vapour pressure in that functional allows (where it isn't also a reactant, and the calculated solids and 100 Pa of O2 can make it up; RPBE's is often many powers of ten above the others', and can give false etching), and the face keeps its structure. In a cycle, residues stay on top and block the face, and a solid that their chemical potentials favour is only noted. The precursor was also run by itself, on the steps that all its cycles on this face share, and once more with its metal's carbides, nitrides, oxides and phosphides free to grow and one atomic layer of the film within reach. Any carbon of its own can also become graphite, with no barrier, in a third such run, and in no other. In those three its own O, and its N except on a nitride, are crowded as its other fragments are. No other solid has a surface of its own, so the model can miss the growth of an oxide that ends a real window. The cycles ended sooner only where they repeated exactly, or were very slow to integrate. Any others are marked as still changing if their deposit varied by over 5% plus 0.005 atoms a nm² in the last 30, unless they swing. A swing's mean can depend on the time steps. Bare foreign adatoms that are under 1e-20 a site name no solid, unless the face also holds islands of them, or bare carbon chains.", "crowding": "A fragment's binding weakens as in DFT's layers of it, or of one with the same two or more atoms other than H, and steeply beyond the densest, which a small cell can make too sharp for a large ligand. Any other, and NH3, is raised by the layer's spreading pressure times its van der Waals footprint, and if it's volatile by at most its binding. Any attraction in DFT's layers is left out, unless single atoms gather into islands. A gas with a calculated vapour pressure counts as volatile above 1e-4 Pa, a sharp switch that can itself start or stop the growth. Only this cycle's own layers lend their curves, so another cycle on this face may crowd the same fragment differently. A molecule that may lie on top of the layer takes almost no room, so one that evaporates slowly can pile up past a layer. A metal complex's saddle is raised as its reactants are, and any other by the mean of its two sides. There are no hydrogen bonds between unlike species, so NH3 and H2O are hindered too much. In 5678 of our rev-vdW-DF2 calculations of a fragment or a saddle in a layer of another, made after this rule was chosen, the mean rise was 0.52 eV, and 0.80 eV by this rule, whose mean error was 0.50 eV (77% of the rises' mean size). 40% of those layers were of O, CO, Cl or F, and 75% on pure metals. A full layer can jam, since a step's products need their whole size in it, which can give a false lack of growth. Growth can be very sensitive to those sizes: making one residue 7% smaller cut one cycle's a hundredfold, and giving fragments that differ only in H their own sizes, in place of one, moved some onsets by over 200 K, in several functionals alike. The model also assumes that H crowds only H, that bare metal atoms crowd only each other, that a co-reactant's own O, N, halogen, Si, B, Al or Zn species crowd only each other (but for O beside a halide or oxide precursor), and that all the rest crowd each other. In DFT's layers those groups do crowd each other. The assumption stands in for a real layer's defects and for reactions on top of it, so the groups' amounts can add up to more than a real face holds. One further run has a single group. Where a layer was calculated in two cells, and its lone fragment binds more strongly in the wider one than in the narrower, that gain is left out, as is any smaller repulsion."}, "checks_against_measurements": ["This model missed our pass mark against published processes (70% of each outcome right, and temperatures within 50 K, better than guessing their median and 75% in order). So did an earlier version, whose cases guided its changes. It ran at its own doses, on flat faces, and is fitted to no case, but wasn't built blind to any. Growth counted, self-limited or not, at any temperature that the paper tried, unless one foreign solid stayed favoured. The figures are rev-vdW-DF2's. Its new cases are too few for a pass. Of 6 processes that grew the metal, it grew it in 3, but all of those are just old cases with one more dose. In 6 that grew an oxide or a nitride, it grew no metal, but nothing else either. For 7 precursors, its temperatures of decomposition were a mean 219 K from the published ones (42% of the absolute temperature; +162 K with its sign), or 120 K (23%; +40 K) if their carbon can become graphite, against 85 K for guessing their median. Many of the published ones are only upper bounds, and one is disputed. On the old cases, which are no test of the changes, it grew the metal in 19 of the 24 that did (RPBE in 4, and rev-vdW-DF2 in 2 if every adsorbate crowds every other), and wrongly in 3 of the 11 that didn't. It was off by 78 K (16%; +58 K) in 18 lowest reported temperatures of growth, against 47 K for guessing, and by 267 K (50%; +255 K) in 8 of decomposition, or 126 K (24%; +37 K) with graphite, against 86 K. Temperatures outside 50 to 650 °C count as those ends, and without graphite 9 of the 15 precursors didn't decompose below 650 °C. Most of the processes that grew the metal burn the ligands of Ru, Rh or Ir, and none confirms the model's growth from a chloride, or of a silicide or an aluminide.", "The model also missed our pass mark on published processes for Co, Cu, Ni, Pt, W and four nitrides, with no silicide or aluminide among them. They were listed beforehand, but the model was then changed after runs on closely related cycles, and a few weren't calculated. In rev-vdW-DF2 it grew the metal in 13 of 15 that did (7 if every adsorbate crowds every other, and 4 in RPBE), though two of those were only a Cu precursor's own decomposition. The count stayed at 13 until more of nitrogen's steps were added, which made it 14, but that came after these results had been seen, so the gain is no test. It grew the metal in just 2 of 12 more that had been set aside as poorer tests. It grew a conducting nitride in 2 of 10 that did, and only from 450 °C. Of 28 that gave an oxide, another nitride or nothing, it wrongly grew the conductor in 11 (4 with that crowding), and nothing in 14. With O₂ or O₃ as the only co-reactant, all 12 processes of Co, Cu, Ni and W really gave oxides, but it gave the metal in 7. It was off by a mean 122 K (23% of the absolute temperature; +89 K with its sign) in 11 lowest reported temperatures of growth, most of all on the nitrides, against 79 K for guessing their median. In 11 temperatures of decomposition, many only bounds and none on Cu or Ni, it was off by 264 K (51%; +264 K), or 135 K (26%; +84 K) with graphite, against 66 K. Those figures count as 650 °C the 2 that didn't grow below that, and the 7 that didn't decompose (1 with graphite).", "Against the tabulated enthalpies of 26 whole reactions of 12 precursors (halides, carbonyls and RuO₄), for each molecule of precursor, the mean absolute error was 1.57 eV (47% of the mean size) in rev-vdW-DF2, 1.59 (47%) in r²SCAN+rVV10, 1.94 (57%) in optB88-vdW and 1.76 (52%) in RPBE. Every one was too far uphill in every method, so the methods' spread doesn't show this error. VASP repeated three of them in all but RPBE, and was a further 0.05 to 0.36 eV uphill (2% to 13% of the error). In rev-vdW-DF2, 93 differences between them of over 0.3 eV (5.1 on average) were 15% off, and 95% had the right sign. So rev-vdW-DF2 missed our pass mark (0.5 eV and 15%). For 3 that burn two precursors' ligands, the mean absolute error was 5.53 eV (8.9% of the mean size) in rev-vdW-DF2, 4.46 (7.1%) in r²SCAN+rVV10, 5.67 (9.1%) in optB88-vdW and 4.88 (7.8%) in RPBE. So rev-vdW-DF2 missed our pass mark (the same).", "Against 15 barriers of small molecules on Ru, Rh, Ir and NiAl, derived from measurements (three are those of functionals that match molecular beams, one of them RPBE), the mean absolute error was 0.41 eV (46% of the mean size) in rev-vdW-DF2, 0.50 (55%) in r²SCAN+rVV10, 0.35 (39%) in optB88-vdW and 0.16 (18%) in RPBE. On average rev-vdW-DF2 put the 7 from the gas 0.56 eV (77%) too low, the 5 splittings on the surface 0.29 eV (31%) too low and the 3 recombinations 0.28 eV (22%) too high. In rev-vdW-DF2, 29 differences between them of over 0.2 eV (0.87 on average) were 58% off, and 86% had the right sign. So rev-vdW-DF2 missed our pass mark (0.2 eV and 25%, with differences under 50% off and 85% right in sign). RPBE met it. Trends between faces are barely tested. No measured case had a halogen, a precursor or a large ligand, or was on Mo or a silicide.", "Against 9 binding energies of H, O and small molecules on Ru, Rh and Ir, derived from measurements, the mean absolute error was 0.33 eV (29% of the mean size) in rev-vdW-DF2, 0.49 (43%) in r²SCAN+rVV10, 0.33 (29%) in optB88-vdW and 0.29 (25%) in RPBE. In rev-vdW-DF2, all of them were too strong. RPBE's error is mostly that of NH₃ and two alkanes, which it binds too weakly or not at all. In rev-vdW-DF2, 7 differences between them of over 0.2 eV (0.61 on average) were 25% off, and 100% had the right sign. So rev-vdW-DF2 missed our pass mark (0.2 eV and 25%, with differences under 50% off and 85% right in sign). Trends between faces are barely tested. No measured case had a halogen, a precursor or a large ligand, or was on Mo or a compound."], "this_network": {"fragments": 97, "steps": {"with a saddle": 124, "with no saddle on their lowest proposed path": 2, "with an estimated top": 5, "dropped, since a fragment of theirs falls apart by itself": 1, "left out for want of a value": 1}, "layers": 13, "left_out": ["C2H5* → CH3* + CH2*"]}, "how_steps_are_given": "Each functional's list is the reaction energy and the barrier (electronic, in eV), and log10 of the rate constant per second at 200, 300 and 400 °C. All are for the bare face, and count from reactants that lie apart, so crowding changes them. A rate is the constant times each reactant's coverage, and a landing's is for one site at its dose's pressure. The bonds and the prefactor are rev-vdW-DF2's, and the prefactor goes with the electronic barrier at 300 °C. The lists of fastest steps rank only scissions, chosen transfers and desorption, and not additions or most other reverse steps, which may be faster.", "cycle": {"simulation": "rev-vdW-DF2's at 325 °C", "outcome": "self-limited growth", "its last cycle's balance for each Ir atom, to two figures, without traces but with side reactions, which an endless supply of gas can make huge": "Ir(cod)Cp(g) + 26 H2O(g) → Ir(s) + 13 CO2(g) + 34 H2(g)", "route": "One closed route along that cycle's net flows, for one unit of Ir. Others run beside it, so its net reaction needn't be the balance.", "net": {"reaction": "Ir(cod)Cp(g) + 26 H2O(g) → Ir(s) + 13 CO2(g) + 69/2 H2(g)", "electronic energy, and free energy at 200, 300 and 400 °C with each gas at 1 bar, in eV": {"rev-vdW-DF2": [11.45, -5.3, -7.52, -9.83], "r²SCAN+rVV10": [14.17, -2.57, -4.79, -7.11], "optB88-vdW": [10.01, -6.74, -8.95, -11.27], "RPBE": [10.06, -6.68, -8.9, -11.21]}, "agreement": "The functionals agree on the sign at 300 °C, where they differ by up to 4.16 eV, or 55% of its mean size.", "by_other_methods": {"about": "Enthalpy at 298 K, partly from measurement. The gases and the solid's free atoms are in each method, in Gaussians, with rev-vdW-DF2's vibrations. The atoms condense by their elements' measured enthalpies of sublimation (CRC Handbook, 2000), and a compound forms from its elements in rev-vdW-DF2. It has no spin–orbit coupling, whose lowering of a heavy atom would put deposition further downhill. No rate or simulation uses it. Against the tabulated enthalpies of 12 reductions of gaseous halides and oxides by H₂, the mean absolute error was 0.46 eV (20% of the mean size) in ωB97M-V, 0.55 (23%) in ωB97M(2) and 0.35 (15%) in CCSD(T). So ωB97M-V missed our pass mark (0.5 eV and 15%). On the 26 reactions by which the slabs' methods were checked, the mean absolute error was 0.72 eV (21% of the mean size) in ωB97M-V, 0.85 (25%) in ωB97M(2) and 0.32 (9.4%) in CCSD(T). On the 3 that burn ligands, the mean absolute error was 1.68 eV (2.7% of the mean size) in ωB97M-V, 1.68 (2.7%) in ωB97M(2) and 0.32 (2.1%) in CCSD(T) (on the 1 that gave a value). No scored case had Rh or Ir.", "enthalpy_at_25_°C_eV": {"CCSD(T)": 10.9, "ωB97M-V": 10.71, "ωB97M(2)": 10.52}}}, "doses": [{"dose": "Ir(cod)Cp", "sum": "Ir(cod)Cp(g) → Ir(s) + CCHCHCCCHCHC* + CHCCHC* + 11/2 H2(g) + C*", "steps": [{"step": "Ir(cod)Cp(g) → Ir(cod)(Cp)*", "rev-vdW-DF2": [-1.78, 0.0, 3.6, 3.6, 3.5], "r²SCAN+rVV10": [-2.21, 0.0, 3.6, 3.6, 3.5], "optB88-vdW": [-1.71, 0.0, 3.6, 3.6, 3.5], "RPBE": [-0.07, 0.0, -0.5, -0.5, -0.5]}, {"step": "Ir(cod)(Cp)* → Ir(cod)* + (Cp)*", "note": "Its top is the highest of several saddles.", "rev-vdW-DF2": [-3.95, 0.22, 10.1, 10.4, 10.7], "r²SCAN+rVV10": [-4.2, 0.21, 10.1, 10.5, 10.7], "optB88-vdW": [-3.96, 0.22, 10.1, 10.5, 10.7], "RPBE": [-3.29, 0.19, 10.4, 10.7, 10.9], "bonds_at_the_saddle": "Ir–C 2.33 Å", "log10_prefactor": 12.4}, {"step": "Ir(cod)* → Ir(cyclo[CCH2CH2CHCHCH2CH2CH])* + H*", "rev-vdW-DF2": [-0.24, 0.55, 8.3, 9.1, 9.6], "r²SCAN+rVV10": [-0.46, 0.46, 9.3, 9.9, 10.3], "optB88-vdW": [-0.04, 0.7, 6.7, 7.7, 8.4], "RPBE": [0.33, 0.92, 4.4, 5.8, 6.8], "bonds_at_the_saddle": "C–H 1.43 Å", "log10_prefactor": 13.9}, {"step": "Ir(cyclo[CCH2CH2CHCHCH2CH2CH])* → Ir* + cyclo[CCH2CH2CHCHCH2CH2CH]*", "note": "In DFT further bonds parted beyond its top.", "rev-vdW-DF2": [0.47, 2.0, 3.9, 5.3], "r²SCAN+rVV10": [0.46, 1.11, 2.6, 4.5, 5.7], "optB88-vdW": [0.44, 1.26, 1.0, 3.1, 4.6], "RPBE": [0.76, 1.67, -3.3, -0.5, 1.6], "bonds_at_the_saddle": "Ir–C 2.31 Å", "log10_prefactor": 14.2}, {"step": "cyclo[CCH2CH2CHCHCH2CH2CH]* → cyclo[CCCH2CH2CHCHCH2CH2]* + H*", "rev-vdW-DF2": [-0.8, 0.12, 12.7, 12.8, 12.8], "r²SCAN+rVV10": [-0.87, 0.08, 13.0, 13.0, 13.1], "optB88-vdW": [-0.7, 0.16, 12.2, 12.4, 12.5], "RPBE": [-0.66, 0.16, 12.2, 12.3, 12.5], "bonds_at_the_saddle": "C–H 1.45 Å", "log10_prefactor": 13.8}, {"step": "cyclo[CCCH2CH2CHCHCH2CH2]* → cyclo[CCCH2CH2CCHCH2CH2]* + H*", "rev-vdW-DF2": [-0.44, 0.19, 11.9, 12.1, 12.3], "r²SCAN+rVV10": [-0.63, 0.16, 12.3, 12.4, 12.5], "optB88-vdW": [-0.42, 0.26, 11.2, 11.6, 11.8], "RPBE": [-0.45, 0.26, 11.2, 11.5, 11.8], "bonds_at_the_saddle": "C–H 1.53 Å", "log10_prefactor": 13.8}, {"step": "cyclo[CCCH2CH2CCHCH2CH2]* → cyclo[CCCH2CH2CCCH2CH2]* + H*", "rev-vdW-DF2": [-0.57, 0.11, 12.9, 12.9, 12.9], "r²SCAN+rVV10": [-0.53, 0.2, 11.9, 12.1, 12.2], "optB88-vdW": [-0.5, 0.18, 12.1, 12.2, 12.4], "RPBE": [-0.44, 0.22, 11.7, 11.9, 12.1], "bonds_at_the_saddle": "C–H 1.46 Å", "log10_prefactor": 13.9}, {"step": "cyclo[CCCH2CH2CCCH2CH2]* → cyclo[CCCH2CH2CCCH2CH]* + H*", "rev-vdW-DF2": [-0.18, 0.83, 6.0, 7.3, 8.2], "r²SCAN+rVV10": [-0.3, 0.66, 7.8, 8.8, 9.4], "optB88-vdW": [-0.1, 0.91, 5.2, 6.6, 7.6], "RPBE": [-0.09, 0.88, 5.4, 6.8, 7.8], "bonds_at_the_saddle": "C–H 1.55 Å", "log10_prefactor": 14.6}, {"step": "cyclo[CCCH2CH2CCCH2CH]* → cyclo[CCCH2CH2CCCHCH]* + H*", "rev-vdW-DF2": [-0.14, 1.13, 3.8, 5.6, 6.9], "r²SCAN+rVV10": [-0.26, 1.06, 4.6, 6.3, 7.5], "optB88-vdW": [-0.09, 3.3, 5.2, 6.6], "RPBE": [-0.09, 1.17, 3.4, 5.3, 6.6], "bonds_at_the_saddle": "C–H 1.55 Å", "log10_prefactor": 15.6}, {"step": "cyclo[CCCH2CH2CCCHCH]* → cyclo[CCCH2CHCCCHCH]* + H*", "rev-vdW-DF2": [-0.08, 0.92, 4.6, 6.1, 7.1], "r²SCAN+rVV10": [-0.2, 0.89, 4.9, 6.3, 7.3], "optB88-vdW": [0.0, 1.01, 3.6, 5.3, 6.4], "RPBE": [0.04, 1.05, 3.3, 5.0, 6.2], "bonds_at_the_saddle": "C–H 1.35 Å", "log10_prefactor": 14.2}, {"step": "cyclo[CCCH2CHCCCHCH]* → CCH2CHCCCHCHC*", "rev-vdW-DF2": [-0.76, 1.25, 1.0, 3.2, 4.8], "r²SCAN+rVV10": [-0.9, 1.35, -0.1, 2.3, 4.0], "optB88-vdW": [-0.79, 1.19, 1.7, 3.8, 5.3], "RPBE": [-0.77, 1.22, 1.3, 3.5, 5.1], "bonds_at_the_saddle": "C–C 2.02 Å", "log10_prefactor": 14.2}, {"step": "CCH2CHCCCHCHC* → CCHCHCCCHCHC* + H*", "rev-vdW-DF2": [-0.18, 0.79, 6.2, 7.4, 8.3], "r²SCAN+rVV10": [-0.28, 0.78, 6.3, 7.5, 8.4], "optB88-vdW": [-0.1, 0.87, 5.3, 6.7, 7.7], "RPBE": [-0.06, 0.89, 5.1, 6.5, 7.5], "bonds_at_the_saddle": "C–H 1.47 Å", "log10_prefactor": 14.4}, {"step": "(Cp)* → CHCHCHCHCH*", "rev-vdW-DF2": [0.34, 0.94, 3.0, 4.7, 5.9], "r²SCAN+rVV10": [0.29, 0.91, 3.4, 5.0, 6.2], "optB88-vdW": [0.36, 0.99, 2.5, 4.3, 5.6], "RPBE": [0.38, 0.98, 2.6, 4.4, 5.6], "bonds_at_the_saddle": "C–C 1.98 Å", "log10_prefactor": 13.0}, {"step": "CHCHCHCHCH* → CHCHCCHCH* + H*", "note": "Its lowest proposed path had no saddle. Any further barrier is the height of a pose on that path over the lowest one.", "rev-vdW-DF2": [-0.85, 0.0, 13.0, 13.1, 13.1], "r²SCAN+rVV10": [-1.06, 0.0, 13.0, 13.1, 13.1], "optB88-vdW": [-0.8, 0.0, 13.0, 13.1, 13.1], "RPBE": [-0.77, 0.0, 13.0, 13.1, 13.1], "log10_prefactor": 13.1}, {"step": "CHCHCCHCH* → CHCHCCHC* + H*", "rev-vdW-DF2": [0.44, 1.2, 1.8, 3.9, 5.3], "r²SCAN+rVV10": [0.37, 1.21, 1.7, 3.8, 5.2], "optB88-vdW": [0.48, 1.25, 1.3, 3.4, 4.9], "RPBE": [0.5, 1.24, 1.3, 3.4, 4.9], "bonds_at_the_saddle": "C–H 1.46 Å", "log10_prefactor": 14.4}, {"step": "CHCHCCHC* → CHCCHC* + CH*", "rev-vdW-DF2": [-0.4, 1.25, 0.4, 2.7, 4.2], "r²SCAN+rVV10": [-0.44, 1.28, 0.2, 2.5, 4.1], "optB88-vdW": [-0.26, 1.3, -0.1, 2.2, 3.9], "RPBE": [-0.42, 1.24, 0.6, 2.8, 4.4], "bonds_at_the_saddle": "C–C 2.03 Å", "log10_prefactor": 13.7}, {"step": "CH* → C* + H*", "rev-vdW-DF2": [0.09, 1.03, 3.5, 5.2, 6.5], "r²SCAN+rVV10": [0.01, 1.06, 3.3, 5.0, 6.3], "optB88-vdW": [0.13, 1.09, 2.9, 4.8, 6.1], "RPBE": [0.14, 1.08, 3.0, 4.8, 6.1], "bonds_at_the_saddle": "C–H 1.46 Å", "log10_prefactor": 14.3}, {"step": "2 H* → H2*, with no saddle by assumption", "times": "11/2", "note": "Many starts of H2* fell apart as they relaxed on the learned potential PET-MAD, so the simulation lets it split and rejoin with no saddle, beside any path that has one. DFT didn't test that.", "reaction_energy_eV": {"rev-vdW-DF2": 1.24, "r²SCAN+rVV10": 1.51, "optB88-vdW": 1.13, "RPBE": 1.04}}, {"step": "H2* → H2(g)", "times": "11/2", "rev-vdW-DF2": [0.05, 0.05, 11.7, 11.6, 11.6], "r²SCAN+rVV10": [0.07, 0.07, 11.5, 11.5, 11.4], "optB88-vdW": [0.06, 0.06, 11.5, 11.5, 11.5], "RPBE": [-0.03, 0.0, 12.6, 12.3, 12.2], "log10_prefactor": 12.1}, {"step": "Ir* → Ir(s)", "reaction_energy_eV": {"rev-vdW-DF2": -0.85, "r²SCAN+rVV10": -0.91, "optB88-vdW": -0.74, "RPBE": -0.7}}]}, {"dose": "H2O", "sum": "CCHCHCCCHCHC* + CHCCHC* + 26 H2O(g) + C* → 13 CO2(g) + 29 H2(g)", "steps": [{"step": "CCHCHCCCHCHC* → CHCHCCCHCHC* + C*", "rev-vdW-DF2": [-0.45, 1.45, -1.2, 1.4, 3.2], "r²SCAN+rVV10": [-0.53, 1.59, -2.7, 0.2, 2.2], "optB88-vdW": [-0.36, 1.48, -1.5, 1.2, 3.0], "RPBE": [-0.43, 1.39, -0.5, 2.0, 3.7], "bonds_at_the_saddle": "C–C 2.02 Å", "log10_prefactor": 14.2}, {"step": "CHCHCCCHCHC* → CCHCHCC* + C2H2*", "rev-vdW-DF2": [-0.05, 1.35, -0.7, 1.7, 3.4], "r²SCAN+rVV10": [-0.14, 1.39, -1.1, 1.4, 3.2], "optB88-vdW": [-0.06, 1.36, -0.9, 1.6, 3.3], "RPBE": [-0.1, 1.36, -0.9, 1.6, 3.3], "bonds_at_the_saddle": "C–C 2.02 Å", "log10_prefactor": 13.6}, {"step": "CCHCHCC* → CCHCHC* + C*", "rev-vdW-DF2": [-0.43, 1.38, -0.4, 2.0, 3.8], "r²SCAN+rVV10": [-0.5, 1.5, -1.7, 1.0, 2.9], "optB88-vdW": [-0.3, 1.49, -1.6, 1.1, 3.0], "RPBE": [-0.45, 1.35, -0.1, 2.3, 4.0], "bonds_at_the_saddle": "C–C 1.87 Å", "log10_prefactor": 14.2}, {"step": "CCHCHC* → 2 CHC*", "rev-vdW-DF2": [-0.29, 1.3, 0.1, 2.4, 4.0], "r²SCAN+rVV10": [-0.35, 1.35, -0.5, 1.9, 3.6], "optB88-vdW": [-0.3, 1.29, 0.2, 2.5, 4.1], "RPBE": [-0.27, 1.37, -0.6, 1.8, 3.5], "bonds_at_the_saddle": "C–C 2.00 Å", "log10_prefactor": 13.9}, {"step": "CHCCHC* → 2 CHC*", "rev-vdW-DF2": [-0.23, 1.36, -0.3, 2.1, 3.9], "r²SCAN+rVV10": [-0.32, 1.38, -0.5, 1.9, 3.7], "optB88-vdW": [-0.22, 1.4, -0.8, 1.7, 3.5], "RPBE": [-0.25, 1.36, -0.3, 2.1, 3.9], "bonds_at_the_saddle": "C–C 1.84 Å", "log10_prefactor": 14.1}, {"step": "C2H2* → 2 CH*", "rev-vdW-DF2": [-0.46, 1.28, 0.3, 2.6, 4.2], "r²SCAN+rVV10": [-0.61, 1.28, 0.4, 2.7, 4.3], "optB88-vdW": [-0.34, 1.27, 0.4, 2.7, 4.3], "RPBE": [-0.44, 1.28, 0.3, 2.6, 4.2], "bonds_at_the_saddle": "C–C 2.02 Å", "log10_prefactor": 13.9}, {"step": "H2O(g) → H2O*", "times": "26", "rev-vdW-DF2": [-0.56, 0.0, 5.3, 5.2, 5.2], "r²SCAN+rVV10": [-0.72, 0.0, 5.3, 5.2, 5.2], "optB88-vdW": [-0.56, 0.0, 5.3, 5.2, 5.2], "RPBE": [-0.14, 0.0, 4.3, 4.3, 4.3]}, {"step": "CHC* → CH* + C*", "times": "4", "rev-vdW-DF2": [-0.58, 1.35, -0.8, 1.6, 3.3], "r²SCAN+rVV10": [-0.71, 1.35, -0.9, 1.6, 3.3], "optB88-vdW": [-0.47, 1.4, -1.4, 1.1, 2.9], "RPBE": [-0.56, 1.35, -0.8, 1.6, 3.3], "bonds_at_the_saddle": "C–C 1.95 Å", "log10_prefactor": 13.5}, {"step": "CO2* → CO2(g)", "times": "13", "rev-vdW-DF2": [0.3, 0.3, 13.0, 13.1, 13.1], "r²SCAN+rVV10": [0.59, 0.59, 10.5, 11.6, 12.3], "optB88-vdW": [0.24, 0.24, 13.0, 13.1, 13.1], "RPBE": [-0.64, 0.0, 13.0, 13.1, 13.1], "log10_prefactor": 15.7}, {"step": "HCO* → CO* + H*", "times": "13", "rev-vdW-DF2": [-0.87, 0.71, 7.1, 8.4, 9.3], "r²SCAN+rVV10": [-0.95, 0.84, 5.7, 7.2, 8.3], "optB88-vdW": [-0.91, 0.65, 7.7, 8.9, 9.7], "RPBE": [-1.19, 10.3, 11.0, 11.5], "bonds_at_the_saddle": "C–H 1.17 Å", "log10_prefactor": 14.6}, {"step": "C* + H* → CH*", "times": "7", "rev-vdW-DF2": [-0.09, 0.95, 3.2, 4.9, 6.2], "r²SCAN+rVV10": [-0.01, 1.04, 2.1, 4.1, 5.5], "optB88-vdW": [-0.13, 0.96, 3.1, 4.9, 6.1], "RPBE": [-0.14, 0.94, 3.3, 5.0, 6.2], "bonds_at_the_saddle": "C–H 1.46 Å", "log10_prefactor": 13.3}, {"step": "2 H* → H2*, with no saddle by assumption", "times": "29", "values": "as above"}, {"step": "H2* → H2(g)", "times": "29", "values": "as above"}, {"step": "CO* + O* → CO2*", "times": "13", "rev-vdW-DF2": [0.86, 0.95, 2.3, 4.0, 5.2], "r²SCAN+rVV10": [0.84, 1.04, 1.4, 3.3, 4.6], "optB88-vdW": [0.95, 1.0, 1.4, 3.2, 4.5], "RPBE": [1.14, 1.14, -0.6, 1.6, 3.1], "bonds_at_the_saddle": "C–O 1.71 Å", "log10_prefactor": 12.4}, {"step": "H2O* + O* → 2 OH*", "times": "26", "rev-vdW-DF2": [-0.47, 0.0, 13.0, 13.1, 13.1], "r²SCAN+rVV10": [-0.59, 0.0, 13.0, 13.1, 13.1], "optB88-vdW": [-0.47, 0.0, 13.0, 13.1, 13.0], "RPBE": [-0.35, 0.0, 12.8, 12.4, 12.2], "bonds_at_the_saddle": "O–H 1.22 Å, H–O 1.22 Å", "log10_prefactor": 13.1}, {"step": "OH* → H* + O*", "times": "52", "rev-vdW-DF2": [0.02, 0.84, 6.2, 7.4, 8.3], "r²SCAN+rVV10": [0.02, 0.94, 5.1, 6.5, 7.5], "optB88-vdW": [0.04, 0.9, 5.6, 6.9, 7.9], "RPBE": [0.07, 0.91, 5.4, 6.8, 7.7], "bonds_at_the_saddle": "O–H 1.40 Å", "log10_prefactor": 14.8}, {"step": "CH* + O* → HCO*", "times": "13", "rev-vdW-DF2": [0.26, 0.91, 2.9, 4.6, 5.8], "r²SCAN+rVV10": [0.32, 1.0, 1.9, 3.8, 5.1], "optB88-vdW": [0.23, 0.84, 3.7, 5.2, 6.3], "RPBE": [0.28, 0.93, 2.7, 4.4, 5.7], "bonds_at_the_saddle": "C–O 1.99 Å", "log10_prefactor": 12.6}]}]}, "competing_reactions": {"fastest_steps_of_each_reactant_and_ligand": {"Ir(cod)(Cp)*": [{"step": "Ir(cod)(Cp)* → Ir(cod)* + (Cp)*", "values": "as above"}, {"step": "Ir(cod)(Cp)* → Ir(cyclo[CCHCHCHCH])(cod)* + H*", "rev-vdW-DF2": [-3.67, 9.2, 9.8, 10.2], "r²SCAN+rVV10": [-4.01, 0.45, 8.6, 9.3, 9.7], "optB88-vdW": [-3.59, 0.27, 10.5, 10.8, 11.1], "RPBE": [-2.67, 0.42, 8.9, 9.5, 9.9], "bonds_at_the_saddle": "C–H 1.36 Å", "log10_prefactor": 13.2}, {"step": "Ir(cod)(Cp)* + H* → Ir(cod)* + CpH*", "note": "Its top isn't a converged saddle, but is held where a learned potential's was.", "rev-vdW-DF2": [-3.24, 8.1, 8.8, 9.3], "r²SCAN+rVV10": [-3.35, 0.42, 8.0, 8.7, 9.3], "optB88-vdW": [-3.31, 8.1, 8.8, 9.3], "RPBE": [-2.68, 0.36, 8.6, 9.2, 9.7], "log10_prefactor": 12.4}, {"step": "Ir(cod)(Cp)* → Ir(cod)Cp(g)", "rev-vdW-DF2": [1.78, 1.78, -1.1, 2.1, 4.4], "r²SCAN+rVV10": [2.21, 2.21, -5.7, -1.6, 1.1], "optB88-vdW": [1.71, 1.71, -0.5, 2.7, 4.8], "RPBE": [0.07, 0.07, 13.0, 13.1, 13.1], "log10_prefactor": 17.7}], "H2O*": [{"step": "H2O* + O* → 2 OH*", "values": "as above"}, {"step": "H2O* → H2O(g)", "rev-vdW-DF2": [0.56, 0.56, 9.5, 10.3, 10.9], "r²SCAN+rVV10": [0.72, 0.72, 7.8, 9.0, 9.7], "optB88-vdW": [0.56, 0.56, 9.5, 10.3, 10.9], "RPBE": [0.14, 0.14, 13.0, 13.1, 13.1], "log10_prefactor": 15.3}, {"step": "H2O* → OH* + H*", "rev-vdW-DF2": [-0.44, 0.7, 6.1, 7.1, 7.8], "r²SCAN+rVV10": [-0.57, 0.77, 5.3, 6.5, 7.2], "optB88-vdW": [-0.43, 0.71, 5.9, 7.0, 7.7], "RPBE": [-0.27, 0.77, 5.3, 6.4, 7.2], "bonds_at_the_saddle": "O–H 1.46 Å", "log10_prefactor": 13.2}], "cod*": [{"step": "cod* → cyclo[CH2CH2CHCHCH2CHCHCH]* + H*", "rev-vdW-DF2": [-0.71, 0.35, 9.4, 10.0, 10.4], "r²SCAN+rVV10": [-0.87, 0.33, 9.7, 10.2, 10.6], "optB88-vdW": [-0.64, 0.4, 8.9, 9.6, 10.0], "RPBE": [-0.58, 0.43, 8.6, 9.3, 9.8], "bonds_at_the_saddle": "C–H 1.18 Å", "log10_prefactor": 13.1}, {"step": "cod* → cyclo[CCH2CH2CHCHCH2CH2CH]* + H*", "rev-vdW-DF2": [-0.25, 0.53, 9.2, 9.9, 10.5], "r²SCAN+rVV10": [-0.43, 0.51, 9.4, 10.1, 10.6], "optB88-vdW": [-0.1, 0.6, 8.5, 9.3, 9.9], "RPBE": [-0.06, 0.6, 8.5, 9.4, 10.0], "bonds_at_the_saddle": "C–H 1.51 Å", "log10_prefactor": 14.6}, {"step": "cod* → cod(g)", "rev-vdW-DF2": [2.84, 2.84, -11.4, -6.1, -2.4], "r²SCAN+rVV10": [3.3, 3.3, -16.3, -10.1, -5.8], "optB88-vdW": [2.72, 2.72, -10.1, -5.0, -1.5], "RPBE": [0.82, 0.82, 10.1, 11.7, 12.7], "log10_prefactor": 18.9}], "(Cp)*": [{"step": "(Cp)* → CHCHCHCHCH*", "values": "as above"}, {"step": "(Cp)* → cyclo[CCHCHCHCH]* + H*", "rev-vdW-DF2": [0.57, 1.29, 1.0, 3.2, 4.8], "r²SCAN+rVV10": [0.51, 1.31, 0.8, 3.0, 4.6], "optB88-vdW": [0.6, 1.32, 0.7, 2.9, 4.5], "RPBE": [0.62, 1.33, 0.7, 2.9, 4.5], "bonds_at_the_saddle": "C–H 1.62 Å", "log10_prefactor": 14.6}]}, "the_precursor_alone": {"about": "One dose and purge of the precursor on the clean face at 400 °C, in rev-vdW-DF2's simulation.", "gases_given_off_less_taken_up_per_nm2": {"H2(g)": 8.1, "Ir(cod)Cp(g)": -1.5}, "left_on_each_nm2": {"C*": 1.6, "CCHCHCCCHCHC*": 1.4, "CCHCHC*": 0.97, "CHCCHC*": 0.28, "CCHCHCC*": 0.13}, "one_of_its_routes": "Ir(cod)Cp(g) → Ir(s) + CCHCHCCCHCHC* + CHCCHC* + 11/2 H2(g) + C*", "steps": [{"step": "Ir(cod)Cp(g) → Ir(cod)(Cp)*", "values": "as above"}, {"step": "Ir(cod)(Cp)* → Ir(cod)* + (Cp)*", "values": "as above"}, {"step": "Ir(cod)* → Ir(cyclo[CCH2CH2CHCHCH2CH2CH])* + H*", "values": "as above"}, {"step": "Ir(cyclo[CCH2CH2CHCHCH2CH2CH])* → Ir* + cyclo[CCH2CH2CHCHCH2CH2CH]*", "values": "as above"}, {"step": "cyclo[CCH2CH2CHCHCH2CH2CH]* → cyclo[CCCH2CH2CHCHCH2CH2]* + H*", "values": "as above"}, {"step": "cyclo[CCCH2CH2CHCHCH2CH2]* → cyclo[CCCH2CH2CCHCH2CH2]* + H*", "values": "as above"}, {"step": "cyclo[CCCH2CH2CCHCH2CH2]* → cyclo[CCCH2CH2CCCH2CH2]* + H*", "values": "as above"}, {"step": "cyclo[CCCH2CH2CCCH2CH2]* → cyclo[CCCH2CH2CCCH2CH]* + H*", "values": "as above"}, {"step": "cyclo[CCCH2CH2CCCH2CH]* → cyclo[CCCH2CH2CCCHCH]* + H*", "values": "as above"}, {"step": "cyclo[CCCH2CH2CCCHCH]* → cyclo[CCCH2CHCCCHCH]* + H*", "values": "as above"}, {"step": "cyclo[CCCH2CHCCCHCH]* → CCH2CHCCCHCHC*", "values": "as above"}, {"step": "CCH2CHCCCHCHC* → CCHCHCCCHCHC* + H*", "values": "as above"}, {"step": "(Cp)* → CHCHCHCHCH*", "values": "as above"}, {"step": "CHCHCHCHCH* → CHCHCCHCH* + H*", "values": "as above"}, {"step": "CHCHCCHCH* → CHCHCCHC* + H*", "values": "as above"}, {"step": "CHCHCCHC* → CHCCHC* + CH*", "values": "as above"}, {"step": "CH* → C* + H*", "values": "as above"}, {"step": "2 H* → H2*, with no saddle by assumption", "times": "11/2", "values": "as above"}, {"step": "H2* → H2(g)", "times": "11/2", "values": "as above"}, {"step": "Ir* → Ir(s)", "values": "as above"}]}, "by_thermodynamics": {"about": "Each reactant's most favourable overall reaction by itself or with the film, whatever its rate, among the calculated solids and this network's gases, by rev-vdW-DF2's free energy at 300 °C.", "Ir(cod)Cp": {"reaction": "Ir(cod)Cp(g) → Ir(s) + 35/4 C(s) + 17/4 CH4(g)", "electronic energy, and free energy at 200, 300 and 400 °C with each gas at 1 bar, in eV": {"rev-vdW-DF2": [-5.72, -8.02, -8.45, -8.87], "r²SCAN+rVV10": [-5.9, -8.21, -8.64, -9.05], "optB88-vdW": [-5.9, -8.2, -8.63, -9.05], "RPBE": [-4.98, -7.28, -7.71, -8.12]}, "agreement": "The functionals agree on the sign at 300 °C, where they differ by up to 0.93 eV, or 11% of its mean size."}, "H2O": "none"}, "decomposition_in_the_gas": {"method": "Single points in Gaussian bases in our DFT code, on PBE0-D3(BJ) structures, for the single steps that a search with the learned potential OrbMol-v2 found likeliest. Saddles have transition-state theory's rates, and bonds that break without one a ceiling, from rejoining at every collision. The rates are for 10 Pa of the vapour in 100 Pa of N2, and are forward ones alone, so less is lost where the products rejoin. Surfaces, chains and routes of several steps aren't counted, and can be far faster. Against 5 measured rates of silanes' and aluminium alkyls' eliminations at high pressure, the rates were off by a mean factor of 18.1 in ωB97M-V, 19.8 in PBE0-D3(BJ) and 86.0 in r²SCAN-D4. As free-energy barriers, in ωB97M-V, 8 differences between them of over 0.2 eV (0.68 on average) were 29% off, and 100% had the right sign. So ωB97M-V missed our pass mark (tenfold, with differences under 50% off and 85% right in sign). No transition metal's rate was checked, nor the slowing at low pressure. These rates aren't in the simulation.", "Ir(cod)Cp": {"fastest_at_400_°C": "Ir(cod)Cp → Ir(cyclo[CH2CH2CHCHCH2CHCHCH])Cp + H", "doubts": ["A cyclic diene can pass its hydrogens to the metal and on to another ligand, or lose them as H2, in several steps, which the total lacks."], "log10 of a ceiling on the calculated channels' forward rate per second at 200, 300 and 400 °C": {"ωB97M-V": [-25.0, -17.6, -12.3], "PBE0-D3(BJ)": [-23.2, -16.1, -11.0], "r²SCAN-D4": [-22.3, -15.3, -10.4], "ωB97M(2)": [-25.1, -17.7, -12.4]}}, "H2O": {"fastest_at_400_°C": "H2O → OH + H", "log10 of a ceiling on the calculated channels' forward rate per second at 200, 300 and 400 °C": {"ωB97M-V": [-45.4, -36.0, -29.4], "PBE0-D3(BJ)": [-44.1, -35.0, -28.5], "r²SCAN-D4": [-44.1, -34.9, -28.5], "ωB97M(2)": [-45.7, -36.3, -29.6], "CCSD(T)": [-45.7, -36.3, -29.6]}}}}, "simulated_growth": {"about": "Simulated every 25 °C. Growth is the metal's atoms a nm² in the last cycle, and counts from 0.15. It's unlimited, as in chemical vapour deposition, if it's over 30 or if a dose of the precursor by itself still deposits over a quarter as much after 200 to 1,900 s of it, on the shared steps, which lack any traps or routes that this cycle's add. That deposit may then still be changing, by tenfold or more. What one reactant deposits otherwise is named at about that share, and etching is a net loss of the metal. Such rates assume an endless supply of gas. Self-limited growth needn't be saturated, since the cycle may clear the residues that stop a reactant by itself. A window is where growth is self-limited, the metal's share of the deposit is within 9 at.% of the film's, the precursor doesn't go on depositing with its residues, and no foreign solid is named. One is named only if it's favoured at the end of every dose (in unlimited growth, of the precursor's), among the elements and the incomplete set of compounds, nearly all binary, that were calculated. The face also has to hold over one atom a nm² of each of its foreign elements, even if only in whole ligands, so a solid may be favoured within a window too. Of several, the one that gains most for each of its atoms is named, though another may be more stable. Where the cycles swing, and no solid passes that test in all of them, one that passes it in over half of them is named. All four functionals put every checked deposition from a halide, a carbonyl or RuO4 too far uphill, by about half of its enthalpy's mean size, so a lack of growth, or etching, may be false even where they agree.", "doubt": "The precursor's carbon has no sink in the model's main runs, so any that stays shuts the face, and limits the growth by assumption. A lack of deposition by the precursor alone, or a window's upper end, is therefore no sign that it's stable. In the other limit, if its carbon can also become graphite with no barrier, which may be too easy, the precursor alone first goes on depositing at 300 °C in rev-vdW-DF2. Only bare C atoms and chains become graphite, so any other fragments can jam the face, and delay that by over 100 K. At 250 °C in rev-vdW-DF2; 275 °C in r²SCAN+rVV10 the cycles don't settle, but swing, and their mean is given. Such swings need the model's uniform layer, and may not be real. Whether rev-vdW-DF2 has a window rests on which adsorbates are assumed to crowd each other.", "rev-vdW-DF2": {"outcomes": {"50 to 225 °C": "no growth of Ir, with solid C favoured", "250 to 650 °C": "self-limited growth"}, "°C": [100, 150, 200, 250, 300, 350, 400], "Ir in a cycle": [0, 0, 0, 0.4, 1.7, 1.6, 1.5], "Ir from the precursor alone, with no sink for its carbon": [0, 0, 0, 0, 0, 0, 0], "Ir from the precursor alone, if its residues can form solids, and its carbon graphite, with no barrier": [0, 0, 0, 0, 1.8, 3.3, 51], "where_the_layer_swings_from_cycle_to_cycle_so_that_the_last_ones'_mean_is_given": "250 °C", "C left in broken ligands by its first dose": [19, 22, 22, 22, 22, 21, 19], "at_225_°C_where_the_cycles_give_no_growth": {"left_on_each_nm2": {"O*": 7.6, "CHCCHC*": 1.4, "CCHCHCCCHCHC*": 0.93, "CHCHCCCHCHC*": 0.87}, "most_limiting_step": "The face is still slowly filling with C, of which the doses remove less than they bring."}}, "r²SCAN+rVV10": {"outcomes": {"50 to 250 °C": "no growth of Ir, with solid C favoured", "275 to 650 °C": "self-limited growth"}, "°C": [100, 150, 200, 250, 300, 350, 400], "Ir in a cycle": [0, 0, 0, 0, 1.7, 1.7, 1.7], "Ir from the precursor alone, with no sink for its carbon": [0, 0, 0, 0, 0, 0, 0], "Ir from the precursor alone, if its residues can form solids, and its carbon graphite, with no barrier": [0, 0, 0, 0, 0.67, 0.011, 3.9], "where_the_layer_swings_from_cycle_to_cycle_so_that_the_last_ones'_mean_is_given": "275 °C", "C left in broken ligands by its first dose": [21, 22, 22, 22, 22, 22, 21], "at_250_°C_where_the_cycles_give_no_growth": {"left_on_each_nm2": {"O*": 7.5, "CHCCHC*": 1.5, "CCHCHCCCHCHC*": 1.2, "CHCHCCCHCHC*": 0.65}, "most_limiting_step": "None was confirmed. Making CHCCHC* → 2 CHC* ten times faster both ways raises the growth a few cycles later from 0.00072 to 0.025, the most of 1 tried that pile up no residue, but that gain fades. Over the last 20 of 200 more cycles the mean growth is 0.0014 with that haste, and 0.00059 without. No other step was followed so long."}}, "optB88-vdW": {"outcomes": {"50 °C": "no growth of Ir, with solid C favoured", "75 °C": "no growth of Ir", "100 to 225 °C": "no growth of Ir, with solid C favoured", "250 to 650 °C": "self-limited growth"}, "°C": [100, 150, 200, 250, 300, 350, 400], "Ir in a cycle": [0, 0, 0, 0.21, 1.7, 1.6, 1.6], "Ir from the precursor alone, with no sink for its carbon": [0, 0, 0, 0, 0, 0, 0], "Ir from the precursor alone, if its residues can form solids, and its carbon graphite, with no barrier": [0, 0, 0.006, 0, 0.0053, 2.8, 24], "C left in broken ligands by its first dose": [14, 22, 22, 22, 22, 21, 20], "at_225_°C_where_the_cycles_give_no_growth": {"left_on_each_nm2": {"O*": 7.7, "CCHCHCCCHCHC*": 1.2, "CHCHCCCHCHC*": 0.77, "CCHCHC*": 0.76}, "most_limiting_step": "The face is still slowly filling with C, of which the doses remove less than they bring."}}, "RPBE": {"outcomes": {"50 to 600 °C": "no growth of Ir", "625 to 650 °C": "self-limited growth"}, "°C": [100, 150, 200, 250, 300, 350, 400], "Ir in a cycle": [0, 0, 0.017, 0.032, 0.042, 0.055, 0.068], "Ir from the precursor alone, with no sink for its carbon": [0, 0, 0.013, 0, 0, 0, 0], "Ir from the precursor alone, if its residues can form solids, and its carbon graphite, with no barrier": [0, 0, 0.013, 0.009, 0.011, 0.016, 0.022], "C left in broken ligands by its first dose": [0.15, 0.24, 0.33, 0.42, 0.51, 0.63, 0.76], "at_400_°C_where_the_cycles_give_no_growth": {"left_on_each_nm2": {"O*": 7.3}, "most_limiting_step": "Ir(cod)(Cp)* → Ir(cod)* + (Cp)*, in the dose and purge of Ir(cod)Cp. Its barrier on the bare face is 0.19 eV. Made ten times faster both ways, it raises the growth a few cycles later from 0.068 to 0.41, the most of 48 tried that pile up no residue. Over the last 20 of 200 more cycles the mean growth is 0.41 with that haste, and 0.068 without."}}, "rev-vdW-DF2, if every adsorbate crowds every other": {"50 to 650 °C": "no growth of Ir, with solid C favoured"}}, "one_simulated_cycle": {"about": "Cycle 3 of rev-vdW-DF2's simulation at 325 °C, on each nm². Only the largest amounts are given.", "doses": [{"dose": "Ir(cod)Cp", "gases_given_off_less_taken_up": {"H2O(g)": 7.7, "Ir(cod)Cp(g)": -1.7, "H2(g)": 1.3, "CO(g)": 0.018, "CO2(g)": 0.0089, "C2H2(g)": 0.0078}, "left_after_its_purge": {"CCHCHCCCHCHC*": 1.8, "CHCCHC*": 1.3, "C*": 1.0, "CHCHCCHC*": 0.068, "CCHCHC*": 0.057}}, {"dose": "H2O", "gases_given_off_less_taken_up": {"H2(g)": 56, "H2O(g)": -51, "CO2(g)": 22, "CO(g)": 0.046}, "left_after_its_purge": {"O*": 7.7}}]}, "simulated_window_up_to_400_°C": {"rev-vdW-DF2": "250 to 400 °C", "r²SCAN+rVV10": "275 to 400 °C", "optB88-vdW": "250 to 400 °C", "RPBE": "none", "agreement": "The functionals disagree on whether there is one.", "rev-vdW-DF2, if every adsorbate crowds every other": "none", "rev-vdW-DF2, if the steps whose tops weren't found have no barrier": "250 to 400 °C", "what the precursor's own deposition leaves of each window if its carbon can also become graphite with no barrier": {"rev-vdW-DF2": "250 to 275 °C", "r²SCAN+rVV10": "275 and 350 to 375 °C", "optB88-vdW": "250 to 300 °C"}, "caveat": "Within rev-vdW-DF2's window, a long dose of the precursor by itself favours solid C. It might go on decomposing on that solid, which the model can't show, so a real window may end far lower.", "solids_within_a_cycle": "At 325 °C rev-vdW-DF2 favours solid C after Ir(cod)Cp, by 1.34 eV an atom. The model keeps such atoms on top, for another dose to remove, so a real film may be less pure, or that solid."}}